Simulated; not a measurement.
{"formula": "BaGeV2O8", "space_group": "C2/m", "property": "spin–orbit splittings at the band edges", "method": {"name": "r²SCAN with spin–orbit coupling", "program": "dft", "known_error": "In our tests on 11 semiconductors with no atom heavier than tellurium, r²SCAN's split-off energies were typically 5% under the measured ones (in Carrier and Wei, arXiv:cond-mat/0403409), while its gaps are usually too narrow, and its spin splittings have had only one test against measurement (Sakano et al., arXiv:1205.3005)."}, "notes": ["The bands, and so the gap, were made self-consistent with spin–orbit coupling, with no atom moved.", "The crystal has an inversion, which with time reversal keeps every level twofold, so no band's spins are split.", "Coordinates of k are in the reciprocal axes of the conventional cell.", "The remaining notes are on the crystal's structure and ground state.", "In our tests on thirteen oxides of pentavalent V, the gap in r²SCAN was from 13% narrower than the measured one to 30% wider, and more often wider."], "values": {"r²SCAN_gap_without_the_coupling_eV": 3.49, "r²SCAN_gap_with_the_coupling_eV": 3.49, "valence_top_at": "zone-boundary point k = (0, 0, 0.5)", "conduction_bottom_at": "near k = (0.01, 0.61, 0)", "valence_spin_splitting_meV": 0, "valence_spin_splitting_coefficient_α_eV_Å": 0, "conduction_spin_splitting_meV": 0, "conduction_spin_splitting_coefficient_α_eV_Å": 0}, "structure": {"cell": {"a": 8.5, "b": 5.482, "c": 7.571, "beta": 94.2}, "sites": [["Ba", "2a", 0, 0, 0], ["Ge", "2c", 0, 0, 0.5], ["V", "4i", 0.3715, 0, 0.7001], ["O", "4i", 0.2184, 0, 0.5456], ["O", "4i", 0.3163, 0, 0.9055], ["O", "8j", 0.0156, 0.2366, 0.3216]], "relaxed_in": "r²SCAN", "starting_structure": "a calculated one, made by putting other elements into a structure from the Materials Project or the Crystallography Open Database and relaxing it with the learned potential PET-OMat"}, "ground_state": {"method": "r²SCAN", "program": "dft", "energy_above_hull_meV_per_atom": 0, "magnetic_order": "none"}, "notes_on_the_results": {"notes": ["Without the coupling, neither edge is a threefold level that lies clear of the other bands, so no split-off energy is given."]}, "run_times": {"this_property": ["r²SCAN+SOC single point with band energies (12 atoms, 63 k-points, with a search for the band edges over many further k-points): 16 s on 16 vCPUs (AMD EPYC)."]}}